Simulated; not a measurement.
{"formula": "Au2GaAl3", "space_group": "P-4m2", "property": "plasma frequency and Fermi velocity", "method": {"name": "r²SCAN", "program": "The DFT code and BoltzTraP2 26.3.1", "known_error": "In our tests on 28 metals, its plasma frequencies missed the measured ones by 13% in the median and were mostly too high, most of all in the magnets Fe and FeSn, at 1.7 and 2.6 times the measured."}, "notes": ["BoltzTraP2 interpolated the bands from 1152 irreducible k-points. The sums over the Fermi surface are at 300 K, without spin–orbit coupling. The plasma frequency is Drude's, unscreened. All electrons are taken to have one mean free path λ, which isn't calculated. Correlations that make electrons heavier are left out."], "structure": {"cell": {"a": 4.258, "c": 6.007}, "sites": [["Au", "2g", 0, 0.5, 0.2547], ["Ga", "1a", 0, 0, 0], ["Al", "1b", 0.5, 0.5, 0], ["Al", "1c", 0.5, 0.5, 0.5], ["Al", "1d", 0, 0, 0.5]], "relaxed_in": "r²SCAN", "starting_structure": "a calculated one from the Open Quantum Materials Database"}, "values": {"plasma_frequency_eV": 7.54, "rms_fermi_velocity_1e5_m_per_s": 11.8, "resistivity_times_mean_free_path_1e-16_ohm_m2": 10.8, "lowest_plasma_frequency_eV": 7.22, "highest_plasma_frequency_eV": 7.7, "resistivity_times_mean_free_path_along_best_axis_1e-16_ohm_m2": 10.3, "resistivity_times_mean_free_path_along_worst_axis_1e-16_ohm_m2": 12.0}, "ground_state": {"method": "r²SCAN", "program": "dft", "energy_above_hull_meV_per_atom": 5, "magnetic_order": "none"}, "notes_on_the_results": {"notes": ["The plasma frequency is 7.70 eV in the ab plane and 7.22 along c, with a root mean square of 7.54. On their own k-mesh, these sums have 0.28 states per eV and atom at the Fermi level.", "The resistivity times λ is 10.3 × 10⁻¹⁶ Ω m² in the ab plane and 12.0 along c, with a harmonic mean of 10.8."]}, "run_times": {"this_property": ["r²SCAN single point with band energies, 5 runs (6 atoms, 392 k-points): from 12 s (bands at 189 k-points) to 22 s (bands at 320 k-points) on 4 vCPUs (AMD EPYC), summing to 89 s.", "r²SCAN single point with band energies, 2 runs (6 atoms, 392 k-points): 6 s (bands at 432 k-points) and 12 s (bands at 1,152 k-points) on 16 vCPUs (AMD EPYC).", "BoltzTraP2, band interpolation and Boltzmann transport, 4 runs (6 atoms, 4 bands): from 8 s (75 irreducible k-points) to 15 s (1,152 irreducible k-points) on 4 vCPUs (AMD EPYC), summing to 44 s.", "Together these used 14 vCPU-minutes."]}}